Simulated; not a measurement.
{"series": ["Hf0.5Zr0.5O2 with n Ti on cation sites, in a cell of 32 formula units, as a (001) film at 0% strain: the number n changes", "Hf0.5Zr0.5O2 with 4 X on cation sites, in a cell of 32 formula units, as a (001) film at 0% strain: the element X changes", "Fluorite oxides with 4 Ti on cation sites, in a cell of 32 formula units, as a (001) film at 0% strain: the host changes", "Hf0.5Zr0.5O2 with 4 Ti on cation sites, in a cell of 32 formula units, as a (001) film: the strain changes"], "method": "Plane-wave PAW DFT in our DFT code, with static nuclei, in a neutral periodic cell of 32 formula units, Hf14Zr14Ti4O64. Structures were searched with the learned potential PET-MAD, which also proposed the steps, and relaxed on r²SCAN+rVV10's forces at the k-point (¼, ¼, ¼). Values in r²SCAN, PBEsol and LDA are each relaxed again in that functional, on its own lattice, and HSE06's are single points on the r²SCAN+rVV10 structures. Energies, gaps and charges are taken on four k-points that include Γ, after a search for lower electronic states, which also tries spin in the main method, and in the others if the gap is narrow. A gap is between the last filled and the first empty level there, a defect's included. The smooth cutoff is centred at 570 eV, or 510 eV in HSE06. The film is a bulk cell with no surfaces, whose plane is held at this strain from the same composition's stress-free polar phase (positive is tensile). It can stretch and shear out of that plane. The polar phase's long axis is a, its polar and spacer layers alternate along b, and its polar axis is c. Space groups are those of the pure oxides. Each phase was tested for a plateau by relaxing its atoms further, towards 0.001 eV/Å, and then its cell if they moved, and any fall of over 0.5 meV per formula unit was kept. The cations are in one fixed quasi-random arrangement. Coordinations are Hoppe's effective ones, with their weighted bond lengths. The search for the tetragonal phase leans against forms in which Hf and Zr lose their eighth bond, and of two searches for a sevenfold phase, one that keeps it whole is preferred to one that half collapses. Each rival phase is clamped to the same plane, in the lowest of the orientations that fit it best. The polar phase has the film's named orientation, and is listed again in its own lowest one, which is the fair match for its rivals. Lattices are in the first one's axes. The orientations that are tried follow the pure phase's shape and symmetry, so with dopants or vacancies an untried one can lie lower. The other methods keep the main one's orientations, which needn't be their lowest, as the functionals differ in how far they favour a denser one. A phase that wasn't found may last in an orientation that fits less well. Two cells' levels are lined up by the mean electrostatic potential at their O atoms. There is no vibrational, surface or interface energy.", "known_errors": ["The checks against measurements give mean differences, for r²SCAN+rVV10 unless another method is named. Our marks were set beforehand. A value's is in brackets, and changes between compositions or stresses have to be within 50% of their size, with 80% going the right way.", "The polar phase's lattice constants, against measured ones of HfO2 with Ce, Y or Zr and of ZrO2: 0.6% off on 16 values (mark 1%). This met our marks.", "The HSE06 gap, against a film of Hf0.5Zr0.5O2: 6% too high on 1 value (mark 10%). This met our marks.", "The tetragonal phase's energy over the monoclinic's at 0 K, against the heats of that change in hot HfO2 and ZrO2: 28% too high on 2 values (mark 30%); the change is 98% off. This missed our marks.", "Whether the dopants with which one lab found a high remanent polarisation (Y, La, Sr, Ba, Nd, Sm and Er) favour polar over monoclinic HfO2, at 6.25%, more than those with a low one (Al, Ga, In, Mg, Co and Ni): 42 of 42 pairs go the right way. This met our marks. The order within either group wasn't tested.", "Which way HfO2's phases move with more Y, Sr, Ba, Mg or Ce, against experiment: 5 of 6 go the right way. This met our marks. The wrong one is Mg's.", "Other dopants weren't checked, nor the effects of vacancies or strain.", "VASP's r²SCAN+rVV10 differs by 6% on 23 energies (of 36 meV per formula unit on average).", "In undoped crystals, on 33 energies (of 47 meV per formula unit on average), the differences from the RPA are 6% for r²SCAN+rVV10, 33% for r²SCAN, 13% for PBEsol, 35% for LDA and 50% for HSE06.", "A doped cell's stress-free phases are searched twice, the second time harder. So a lower form may remain.", "Another quasi-random arrangement of the dopants changed 84 energies between phases by 24% on average, and 28 meV per formula unit at most."], "doubts": ["Some of these results are doubtful; see the notes after them."], "energy_over_the_polar_phase_meV_per_formula_unit": {"monoclinic (P2₁/c)": {"r²SCAN+rVV10": -37.6, "r²SCAN": -46.5, "PBEsol": -55.1, "LDA": -46.2, "HSE06": -56.2, "methods_agree_on_the_sign": "yes"}, "antipolar orthorhombic (Pbca)": {"r²SCAN+rVV10": -8.4, "r²SCAN": 0.5, "PBEsol": -7.0, "LDA": -11.4, "HSE06": 3.1, "methods_agree_on_the_sign": "no"}, "tetragonal (P4₂/nmc)": {"r²SCAN+rVV10": 25.9, "r²SCAN": 20.4, "PBEsol": 24.7, "LDA": 29.8, "HSE06": 14.7, "methods_agree_on_the_sign": "yes"}, "non-polar orthorhombic (Pbcn)": {"r²SCAN+rVV10": 63.7, "r²SCAN": 33.8, "PBEsol": 63.8, "HSE06": -1.3, "methods_agree_on_the_sign": "too close to tell among these, but there is no value in LDA"}, "best-oriented polar": {"r²SCAN+rVV10": 0.0, "r²SCAN": 0.0, "PBEsol": 0.0, "LDA": 0.0, "HSE06": 0.0, "methods_agree_on_the_sign": "too close to tell"}}, "lowest_of_these": {"r²SCAN+rVV10": "monoclinic", "r²SCAN": "monoclinic", "PBEsol": "monoclinic", "LDA": "monoclinic", "HSE06": "monoclinic"}, "changes": {"the monoclinic (P2₁/c) phase's energy over that of the polar phase in the film's named orientation, in meV per formula unit": {"r²SCAN+rVV10": 6.7, "PBEsol": 7.3, "LDA": 5.0, "HSE06": 13.1, "methods_agree_on_the_sign": "yes"}, "the antipolar orthorhombic (Pbca) phase's energy over that of the polar phase in the film's named orientation, in meV per formula unit": {"r²SCAN+rVV10": 2.7, "PBEsol": 2.2, "LDA": 1.2, "HSE06": 4.3, "methods_agree_on_the_sign": "too close to tell"}, "the tetragonal (P4₂/nmc) phase's energy over that of the polar phase in the film's named orientation, in meV per formula unit": {"r²SCAN+rVV10": 0.4, "PBEsol": -0.8, "LDA": 1.2, "HSE06": 0.1, "methods_agree_on_the_sign": "too close to tell among these, but there is no value in r²SCAN", "note": "In the other case the tetragonal cell has lost many of its eighth bonds. Its record lists a further doubt on this."}, "the non-polar orthorhombic (Pbcn) phase's energy over that of the polar phase in the film's named orientation, in meV per formula unit": {"r²SCAN+rVV10": 22.0, "PBEsol": 19.8, "HSE06": 19.9, "methods_agree_on_the_sign": "yes among these, but there is no value in LDA", "note": "The other case's record lists a doubt on this."}, "the polar phase's gap, in eV": {"r²SCAN+rVV10": 0.0, "r²SCAN": 0.01, "PBEsol": 0.0, "LDA": 0.0, "HSE06": 0.01, "methods_agree_on_the_sign": "too close to tell"}, "the polar phase's last filled and first empty levels, in eV": {"HSE06": [0.0, 0.0]}}, "phases": {"polar orthorhombic (Pca2₁)": {"search": "PET-MAD relaxed 17 starts, of which 17 kept this phase, and r²SCAN+rVV10 refined 1.", "r²SCAN+rVV10": {"a_b_c_A": [5.236, 4.996, 5.037], "angles_deg": [90.2, 89.8, 90.0], "volume_per_cation_site_A3": 32.94, "by_element": {"Ti": {"coordination": 6.0, "bond_A": 2.011, "bader_charge_e": 2.36}, "Hf": {"coordination": 6.7, "bond_A": 2.126, "bader_charge_e": 2.73}, "Zr": {"coordination": 6.7, "bond_A": 2.14, "bader_charge_e": 2.69}, "O": {"coordination": 3.3, "bond_A": 2.113, "bader_charge_e": -1.33}}, "mean_anion_shifts_from_fluorite_A": {"tetragonal_along_a": 0.367, "polar_along_c": 0.274, "antipolar_along_c": 0.28}, "mean_stress_in_the_plane_GPa": -0.1, "rms_shift_from_the_pure_phase_A": 0.08}, "r²SCAN": {"a_b_c_A": [5.266, 5.009, 5.055], "angles_deg": [90.4, 89.7, 90.0]}, "PBEsol": {"a_b_c_A": [5.225, 4.992, 5.029], "angles_deg": [90.2, 89.8, 90.0]}, "LDA": {"a_b_c_A": [5.171, 4.953, 4.983], "angles_deg": [90.2, 89.9, 90.0]}, "gap_eV": {"r²SCAN+rVV10": 3.33, "r²SCAN": 3.35, "PBEsol": 2.95, "LDA": 2.97, "HSE06": 4.61}}, "monoclinic (P2₁/c)": {"search": "PET-MAD relaxed 18 starts, of which 18 kept this phase, and r²SCAN+rVV10 refined 2.", "r²SCAN+rVV10": {"a_b_c_A": [5.236, 4.996, 5.223], "angles_deg": [98.7, 89.9, 90.0], "volume_per_cation_site_A3": 33.77, "by_element": {"Ti": {"coordination": 6.0, "bond_A": 2.019, "bader_charge_e": 2.35}, "Hf": {"coordination": 6.8, "bond_A": 2.125, "bader_charge_e": 2.72}, "Zr": {"coordination": 6.7, "bond_A": 2.135, "bader_charge_e": 2.68}, "O": {"coordination": 3.4, "bond_A": 2.115, "bader_charge_e": -1.33}}, "mean_stress_in_the_plane_GPa": 0.1}, "r²SCAN": {"a_b_c_A": [5.266, 5.009, 5.248], "angles_deg": [98.8, 89.9, 90.0]}, "PBEsol": {"a_b_c_A": [5.225, 4.992, 5.235], "angles_deg": [99.0, 89.9, 90.0]}, "LDA": {"a_b_c_A": [5.171, 4.953, 5.185], "angles_deg": [99.0, 89.9, 90.0]}, "gap_eV": {"r²SCAN+rVV10": 3.43, "r²SCAN": 3.39, "PBEsol": 3.04, "LDA": 3.07, "HSE06": 4.7}, "last_filled_and_first_empty_levels'_shifts_from_the_polar_phase_eV": {"HSE06": [-0.06, 0.03]}}, "antipolar orthorhombic (Pbca)": {"search": "PET-MAD relaxed 18 starts, of which 18 kept this phase, and r²SCAN+rVV10 refined 2.", "r²SCAN+rVV10": {"a_b_c_A": [5.236, 4.996, 4.971], "angles_deg": [90.1, 90.0, 90.0], "volume_per_cation_site_A3": 32.51, "by_element": {"Ti": {"coordination": 6.5, "bond_A": 2.042, "bader_charge_e": 2.36}, "Hf": {"coordination": 6.9, "bond_A": 2.13, "bader_charge_e": 2.73}, "Zr": {"coordination": 6.8, "bond_A": 2.142, "bader_charge_e": 2.69}, "O": {"coordination": 3.4, "bond_A": 2.119, "bader_charge_e": -1.33}}, "mean_stress_in_the_plane_GPa": -0.3}, "r²SCAN": {"a_b_c_A": [5.266, 5.009, 4.977], "angles_deg": [90.1, 90.0, 90.0]}, "PBEsol": {"a_b_c_A": [5.225, 4.992, 4.966], "angles_deg": [90.1, 90.0, 90.0]}, "LDA": {"a_b_c_A": [5.171, 4.953, 4.931], "angles_deg": [90.1, 90.1, 90.0]}, "gap_eV": {"r²SCAN+rVV10": 3.34, "r²SCAN": 3.31, "PBEsol": 2.95, "LDA": 2.98, "HSE06": 4.59}, "last_filled_and_first_empty_levels'_shifts_from_the_polar_phase_eV": {"HSE06": [-0.1, -0.12]}}, "tetragonal (P4₂/nmc)": {"search": "PET-MAD relaxed 25 starts, of which 24 kept this phase, and r²SCAN+rVV10 refined 3.", "r²SCAN+rVV10": {"a_b_c_A": [5.236, 4.996, 5.063], "angles_deg": [91.1, 88.0, 90.0], "volume_per_cation_site_A3": 33.08, "by_element": {"Ti": {"coordination": 4.7, "bond_A": 1.908, "bader_charge_e": 2.34}, "Hf": {"coordination": 6.3, "bond_A": 2.111, "bader_charge_e": 2.73}, "Zr": {"coordination": 6.6, "bond_A": 2.139, "bader_charge_e": 2.7}, "O": {"coordination": 3.1, "bond_A": 2.092, "bader_charge_e": -1.33}}, "mean_stress_in_the_plane_GPa": -2.6, "rms_shift_from_the_pure_phase_A": 0.26, "share_of_Hf_and_Zr_with_eight_bonds_of_those_that_vacancies_allow": 0.5}, "r²SCAN": {"a_b_c_A": [5.266, 5.009, 5.072], "angles_deg": [91.2, 87.8, 90.0]}, "PBEsol": {"a_b_c_A": [5.225, 4.992, 5.058], "angles_deg": [91.2, 87.6, 90.0]}, "LDA": {"a_b_c_A": [5.171, 4.953, 5.016], "angles_deg": [91.3, 87.8, 90.0]}, "gap_eV": {"r²SCAN+rVV10": 3.72, "r²SCAN": 3.76, "PBEsol": 3.31, "LDA": 3.27, "HSE06": 5.02}, "last_filled_and_first_empty_levels'_shifts_from_the_polar_phase_eV": {"HSE06": [-0.13, 0.28]}}, "non-polar orthorhombic (Pbcn)": {"search": "PET-MAD relaxed 19 starts, of which 17 kept this phase, and r²SCAN+rVV10 refined 1.", "r²SCAN+rVV10": {"a_b_c_A": [5.236, 4.996, 5.553], "volume_per_cation_site_A3": 36.32, "by_element": {"Ti": {"coordination": 5.6, "bond_A": 1.976, "bader_charge_e": 2.38}, "Hf": {"coordination": 5.8, "bond_A": 2.09, "bader_charge_e": 2.74}, "Zr": {"coordination": 5.8, "bond_A": 2.107, "bader_charge_e": 2.71}, "O": {"coordination": 2.9, "bond_A": 2.079, "bader_charge_e": -1.34}}, "mean_stress_in_the_plane_GPa": 6.0}, "r²SCAN": {"a_b_c_A": [5.266, 5.009, 5.588]}, "PBEsol": {"a_b_c_A": [5.225, 4.992, 5.563], "angles_deg": [90.0, 89.9, 90.0]}, "gap_eV": {"r²SCAN+rVV10": 3.64, "r²SCAN": 3.55, "PBEsol": 3.24, "HSE06": 4.93}, "last_filled_and_first_empty_levels'_shifts_from_the_polar_phase_eV": {"HSE06": [-0.31, 0.01]}}, "best-oriented polar": {"search": "PET-MAD relaxed 18 starts, of which 18 kept this phase, and r²SCAN+rVV10 refined 2.", "r²SCAN+rVV10": {"a_b_c_A": [5.236, 4.996, 5.037], "angles_deg": [90.2, 89.8, 90.0], "volume_per_cation_site_A3": 32.94, "by_element": {"Ti": {"coordination": 6.0, "bond_A": 2.011, "bader_charge_e": 2.36}, "Hf": {"coordination": 6.7, "bond_A": 2.126, "bader_charge_e": 2.73}, "Zr": {"coordination": 6.7, "bond_A": 2.14, "bader_charge_e": 2.69}, "O": {"coordination": 3.3, "bond_A": 2.113, "bader_charge_e": -1.33}}, "mean_stress_in_the_plane_GPa": -0.1}, "r²SCAN": {"a_b_c_A": [5.266, 5.009, 5.055], "angles_deg": [90.4, 89.7, 90.0]}, "PBEsol": {"a_b_c_A": [5.225, 4.992, 5.029], "angles_deg": [90.2, 89.8, 90.0]}, "LDA": {"a_b_c_A": [5.171, 4.953, 4.983], "angles_deg": [90.2, 89.9, 90.0]}, "gap_eV": {"r²SCAN+rVV10": 3.33, "r²SCAN": 3.35, "PBEsol": 2.95, "LDA": 2.97, "HSE06": 4.61}, "last_filled_and_first_empty_levels'_shifts_from_the_polar_phase_eV": {"HSE06": [0.0, 0.0]}}}, "r²SCAN+rVV10_structure_of_the_polar_phase": {"cell_A": [[10.472, 0.0, 0.0], [0.0, 9.993, 0.0], [0.036, -0.043, 10.073]], "fractional_positions": {"Ti": "0.0213 0.0039 0.0031; 0.2295 0.5086 0.2522; 0.5250 0.5010 0.5082; 0.4829 0.7412 0.7430", "Hf": "0.0168 0.0095 0.4987; 0.9833 0.2389 0.7515; 0.0146 0.5076 0.4984; 0.9854 0.7425 0.2514; 0.2642 0.2464 0.5019; 0.2662 0.7371 0.4954; 0.4856 0.2495 0.2532; 0.4832 0.2409 0.7516; 0.5165 0.5138 0.9939; 0.4807 0.7360 0.2487; 0.7330 0.0083 0.7533; 0.7657 0.2408 0.9983; 0.7661 0.2398 0.5016; 0.7654 0.7459 0.0022", "Zr": "0.9852 0.2401 0.2468; 0.0171 0.5102 0.0024; 0.9856 0.7432 0.7490; 0.2359 0.0102 0.2492; 0.2348 0.0050 0.7523; 0.2630 0.2455 0.0018; 0.2362 0.5097 0.7457; 0.2690 0.7396 0.9959; 0.5118 0.0064 0.0026; 0.5130 0.0077 0.4986; 0.7343 0.0094 0.2470; 0.7322 0.5083 0.2510; 0.7349 0.5118 0.7496; 0.7616 0.7416 0.5014", "O": "0.1351 0.1446 0.1265; 0.1163 0.1465 0.3775; 0.1349 0.1456 0.6274; 0.1085 0.1388 0.8807; 0.0687 0.4128 0.1832; 0.1844 0.4130 0.4255; 0.0662 0.4083 0.6768; 0.1836 0.4117 0.9265; 0.1407 0.6415 0.1307; 0.1113 0.6431 0.3756; 0.1347 0.6444 0.6236; 0.1168 0.6478 0.8764; 0.0653 0.9120 0.1741; 0.1829 0.9083 0.4268; 0.0680 0.9101 0.6772; 0.1808 0.9133 0.9354; 0.3856 0.1173 0.1288; 0.3658 0.1148 0.3778; 0.3839 0.1038 0.6279; 0.3625 0.1093 0.8776; 0.3130 0.3551 0.1893; 0.4373 0.3541 0.4387; 0.3162 0.3383 0.6816; 0.4330 0.3435 0.9295; 0.3861 0.6083 0.1163; 0.3503 0.6084 0.3588; 0.3939 0.6057 0.6126; 0.3707 0.6067 0.8647; 0.3218 0.8470 0.1704; 0.4292 0.8413 0.4244; 0.3193 0.8319 0.6816; 0.4343 0.8411 0.9161; 0.6343 0.1481 0.1267; 0.6148 0.1491 0.3771; 0.6328 0.1395 0.6277; 0.6123 0.1447 0.8768; 0.5657 0.4128 0.1765; 0.6818 0.4115 0.4360; 0.5656 0.4095 0.6749; 0.6838 0.4128 0.9289; 0.6347 0.6473 0.1246; 0.6049 0.6365 0.3797; 0.6322 0.6422 0.6258; 0.6127 0.6533 0.8704; 0.5649 0.9097 0.1819; 0.6818 0.9112 0.4314; 0.5632 0.8960 0.6828; 0.6853 0.9150 0.9357; 0.8891 0.1017 0.1165; 0.8664 0.1052 0.3731; 0.8836 0.1038 0.6234; 0.8615 0.1096 0.8709; 0.8162 0.3387 0.1794; 0.9305 0.3401 0.4297; 0.8152 0.3384 0.6810; 0.9332 0.3429 0.9299; 0.8853 0.6082 0.1265; 0.8629 0.6070 0.3761; 0.8849 0.6057 0.6255; 0.8659 0.6142 0.8772; 0.8151 0.8379 0.1843; 0.9331 0.8412 0.4310; 0.8158 0.8398 0.6844; 0.9370 0.8549 0.9366"}}, "notes_on_the_results": {"doubts": ["The cell that is listed as tetragonal is so only on average. It has distorted with the cell's own period, and only 50% of the Hf and Zr that could have eight bonds keep them. An undistorted tetragonal phase would lie higher.", "In LDA, the Pbcn phase relaxed to a structure nearer to the tetragonal phase. It ended 0.32 Å rms from the pure tetragonal phase, with 0 atoms over 0.7 Å from its sites, and 17% of the way to the Pbcn phase."]}, "run_times": ["one phase's search with PET-MAD, and its r²SCAN+rVV10 relaxations in our DFT code, 5 runs (96 atoms): 179 to 444 s each on 4 vCPUs (AMD EPYC).", "one phase's search with PET-MAD, and its r²SCAN+rVV10 relaxations in our DFT code, 5 runs (96 atoms): 168 to 699 s each on 8 vCPUs (AMD EPYC).", "tighter r²SCAN+rVV10 relaxations of the phases in our DFT code, 7 runs (96 atoms): 50 to 92 s each on 8 vCPUs (AMD EPYC 9755, Intel Xeon).", "one phase's r²SCAN+rVV10 relaxations in our DFT code as a clamped film, with starts and steps from PET-MAD, 6 runs (96 atoms): 189 to 664 s each on 8 vCPUs (AMD EPYC, AMD EPYC 9755, Intel Xeon).", "r²SCAN+rVV10 single points in our DFT code, with a search for lower electronic states and Bader charges (96 atoms): 1,753 s on 8 vCPUs (AMD EPYC 9755).", "the phases, bands and saddle relaxed again in r²SCAN, in our DFT code, with steps from PET-MAD (96 atoms): 3,948 s on 8 vCPUs (AMD EPYC 9755).", "tighter r²SCAN relaxations of the phases in our DFT code (96 atoms): 470 s on 8 vCPUs (AMD EPYC 9755).", "r²SCAN single points in our DFT code, with a search for lower electronic states (96 atoms): 891 s on 8 vCPUs (AMD EPYC 9755).", "the phases, bands and saddle relaxed again in PBEsol, in our DFT code, with steps from PET-MAD (96 atoms): 1,968 s on 8 vCPUs (AMD EPYC 9755).", "tighter PBEsol relaxations of the phases in our DFT code (96 atoms): 277 s on 8 vCPUs (AMD EPYC 9755).", "PBEsol single points in our DFT code, with a search for lower electronic states (96 atoms): 311 s on 8 vCPUs (AMD EPYC 9755).", "the phases, bands and saddle relaxed again in LDA, in our DFT code, with steps from PET-MAD (96 atoms): 2,206 s on 8 vCPUs (AMD EPYC 9755).", "tighter LDA relaxations of the phases in our DFT code (96 atoms): 201 s on 8 vCPUs (AMD EPYC 9755).", "LDA single points in our DFT code, with a search for lower electronic states (96 atoms): 180 s on 8 vCPUs (AMD EPYC 9755).", "HSE06 single points in our DFT code, with a search for lower electronic states (96 atoms): 81 s on one H100."]}